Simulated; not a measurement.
{"formula": "C14H16ClNO2", "space_group": "P2_1", "property": "refractive index and optical absorption", "method": {"name": "r²SCAN+rVV10 by independent particles, moved to HSE06's gap, without excitons, local fields, phonons or spin–orbit coupling", "program": "dft", "known_error": "In our tests on three crystals of molecules or rare-gas atoms the refractive index was 6 to 9% too high, partly because their relaxed cells are denser than the measured ones."}, "notes": ["Local fields, which are strong in a molecule or a molecular ion, would lower the index most along its bonds, and can halve the birefringence, though they hardly changed a carbonate's.", "The onsets rest on HSE06's gap, which is too narrow in such crystals, and leave out excitons, which lower a real edge and so take back much of that error, or reverse it. In our two tests, that gap lay 0.3 and 0.4 eV above the measured edge of absorption.", "The remaining notes are on the crystal's structure and ground state.", "In a crystal of molecules, the gap in r²SCAN+rVV10 was typically 35 to 45% narrower than by G₀W₀ in our tests."], "structure": {"cell": {"a": 7.467, "b": 9.186, "c": 9.059, "beta": 97.68}, "sites": [["C", "2a", 0.0125, 0, 0.1442], ["C", "2a", 0.0204, 0.5906, 0.7397], ["C", "2a", 0.0839, 0.3706, 0.8783], ["C", "2a", 0.1475, 0.5548, 0.6469], ["C", "2a", 0.1939, 0.0699, 0.7019], ["C", "2a", 0.2113, 0.3319, 0.786], ["C", "2a", 0.2419, 0.4249, 0.6706], ["C", "2a", 0.3012, 0.1837, 0.8012], ["C", "2a", 0.2989, 0.9049, 0.4992], ["C", "2a", 0.3357, 0.9649, 0.6568], ["C", "2a", 0.3637, 0.7127, 0.005], ["C", "2a", 0.3786, 0.7634, 0.1664], ["C", "2a", 0.4516, 0.2165, 0.0482], ["C", "2a", 0.4902, 0.5525, 0.3182], ["H", "2a", 0.06, 0.2991, 0.969], ["H", "2a", 0.1119, 0.0304, 0.0728], ["H", "2a", 0.0914, 0.0194, 0.7602], ["H", "2a", 0.1253, 0.1249, 0.6034], ["H", "2a", 0.1714, 0.6243, 0.5551], ["H", "2a", 0.1638, 0.8575, 0.4782], ["H", "2a", 0.2553, 0.7429, 0.215], ["H", "2a", 0.2692, 0.7821, 0.934], ["H", "2a", 0.3065, 0.9917, 0.4178], ["H", "2a", 0.3367, 0.396, 0.5948], ["H", "2a", 0.3109, 0.6016, -0.0034], ["H", "2a", 0.3551, 0.8739, 0.7354], ["H", "2a", 0.3974, 0.8212, 0.4814], ["H", "2a", 0.4034, 0.329, 0.0544], ["H", "2a", 0.4095, 0.8797, 0.1756], ["H", "2a", 0.4549, 0.1676, 0.1583], ["O", "2a", 0.3214, 0.133, 0.9519], ["O", "2a", 0.3431, 0.5158, 0.3505], ["N", "2a", 0.4763, 0.1818, 0.7482], ["Cl", "2a", 0.104, 0.2504, 0.2931]], "relaxed_in": "r²SCAN+rVV10", "starting_structure": "a measured one from the Crystallography Open Database"}, "values": {"refractive_index_at_long_wavelengths": 1.7, "electronic_permittivity": 2.87, "refractive_index_at_589_nm": 1.72, "refractive_index_at_589_nm_by_polarisation": {"at 45° from c": 1.63, "at 37° from a": 1.76, "along b": 1.78}, "birefringence_at_long_wavelengths": 0.13, "birefringence_at_589_nm": 0.146, "abbe_number": 34, "onset_of_direct_absorption_at_1_per_μm_eV": 5.37, "onset_above_band_gap_eV": 0.04, "onset_of_direct_absorption_at_10_per_μm_eV": 5.4, "direct_absorption_at_589_nm_per_μm": 0, "efficiency_of_an_ideal_solar_cell_0.5_μm_thick_by_direct_absorption_percent": 0.0}, "ground_state": {"method": "r²SCAN+rVV10", "program": "dft", "energy_above_hull_meV_per_atom": 193, "magnetic_order": "none"}, "notes_on_the_results": {"notes": ["Every transition is moved up by 0.88 eV, which makes the least direct gap 5.37 eV, as in HSE06. The band gap in HSE06 is 5.32 eV, and without phonons nothing is absorbed between the two.", "The transition across r²SCAN+rVV10's least direct gap, at Γ, is weak: its Kane energy 2|p|²/m is 0.61 eV, as a mean over polarisations. The first transition at that point whose mean Kane energy is 1 eV or more lies 0.20 eV higher. But absorption is strong just above that gap, so the transition across the least direct gap doesn't describe the edge.", "Up to 12 eV, the mean ε₂, smoothed by 0.1 eV, has peaks of 4.6 at 5.6 eV, 4.4 at 6.2 eV, 0.72 at 7.2 eV and 1.1 at 8.6 eV.", "The remaining notes are on the crystal's structure and ground state.", "Its volume ends 7% smaller than in the measured structure from which it began. The calculation leaves out thermal and zero-point expansion."]}, "run_times": {"this_property": ["HSE06 single point with band energies (68 atoms, 12 k-points, bands at 7 k-points): 1.7 min on 16 vCPUs (Intel Xeon).", "r²SCAN+rVV10 single point with independent-particle optics (68 atoms, 36 k-points, 251 bands, k·p interpolation between the k-points): 70 s on 16 vCPUs (Intel Xeon).", "r²SCAN+rVV10 single point with independent-particle optics (68 atoms, 36 k-points, 1 k-point for the optics, 100 empty bands): 81 s on 16 vCPUs (Intel Xeon).", "Together these used 67 vCPU-minutes."]}}